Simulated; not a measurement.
{"formula": "CdInCrO4", "space_group": "Imma", "property": "magnetic ground state among collinear orders", "method": {"name": "r²SCAN+U (U = 1 eV on Cr)", "program": "dft", "known_error": "On oxides and halides with a U in our tests, it told rightly whether a magnet has a net moment or is an antiferromagnet in 158 of 184, missed measured ordered moments by 0.3 μB on average, and gave an order to 10 of 11 that really have none. Its competing phases and elements may have used any of our builds. Put on one zero, their energies agreed within 0.13 meV per atom in nine of ten, but about one magnetic run in fifty ended in another state."}, "notes": ["The moments are spins alone, and a site's is that within a sphere whose radius is about 0.4 of its atom's shortest bond.", "In our tests on oxides, the gap in r²SCAN with a U missed measured ones by 0.5 eV on average, and was about as often too wide as too narrow."], "caution": "Some of these results are doubtful; see the notes after them.", "structure": {"cell": {"a": 6.17, "b": 6.395, "c": 8.973}, "sites": [["Cd", "4e", 0, 0.25, 0.6282], ["In", "4a", 0, 0, 0], ["Cr", "4c", 0.25, 0.25, 0.25], ["O", "8h", 0, 0.0422, 0.2424], ["O", "8i", 0.2308, 0.25, 0.0259]], "relaxed_in": "r²SCAN+U (U = 1 eV on Cr)", "starting_structure": "a calculated one from the Alexandria database"}, "values": {"magnetic_order": "antiferromagnetic", "kind_of_order_is_decided_in_this_method": true, "net_moment_μB_per_formula_unit": 0.0, "site_moments_μB": {"Cr": [2.49, -2.49]}, "list_of_orders": [{"order": "the ground state's order (spins opposed in none of the Cr–Cr pairs at 3.09 Å, all at 5.51 Å and none at 6.39 Å)", "energy_meV_per_magnetic_atom": -2.4}, {"order": "spins opposed in none of the Cr–Cr pairs at 3.09 Å, half at 5.51 Å and all at 6.39 Å", "energy_meV_per_magnetic_atom": -1.3}, {"order": "parallel spins", "energy_meV_per_magnetic_atom": 0}, {"order": "spins opposed in half of the Cr–Cr pairs at 3.09 Å, half at 5.51 Å and all at 6.39 Å", "energy_meV_per_magnetic_atom": 2.2}, {"order": "spins opposed in all of the Cr–Cr pairs at 3.09 Å, half at 5.51 Å and all at 6.39 Å", "energy_meV_per_magnetic_atom": 6.8}]}, "ground_state": {"method": "r²SCAN+U", "program": "dft", "energy_above_hull_meV_per_atom": 30}, "notes_on_the_results": {"notes": ["By their coarse meshes of k-points, the list's energies can be several meV off.", "Spins are parallel out to 3.09 Å, and opposed in all of the Cr–Cr pairs at 5.51 Å and in none at 6.17 Å. The spins form alternating (001) layers, 4.5 Å apart.", "This is the lowest state found from nine collinear starts. The list's distances and energies, per Cr, are from rougher runs with fewer k-points, on the structure relaxed from parallel spins. With the full k-points, and relaxed only where that promised a gain, this state lies 2.4 meV per Cr below parallel spins. Relaxing this order promised next to no gain, so its structure is the one to which the parallel start relaxed. The list leaves out further states, from +2.5 up."]}}